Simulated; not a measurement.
{"material": "amorphous Ge₃₄As₂₉Se₃₇", "nominal_atomic_percent": {"As": 29.0, "Ge": 34.0, "Se": 37.0}, "how_its_cells_were_made": "A learned potential (a NEP) cooled 6 melts of about 100 atoms (starting temperature 1200 K) at 0.7 K/ps, under 0.3 GPa, and another, PET-MAD, annealed them. VASP, in r²SCAN+rVV10 without spin, then relaxed each glass's atoms and volume at 0 K. The melts were cooled under a load, which was chosen to bring six trial glasses near their measured densities. So fast a quench leaves more disorder than a real glass has, and the composition may really crystallise or unmix.", "cell": "Number 2 of 6. One cell's values scatter about the glass's.", "atoms_in_the_cell": {"As": 30, "Ge": 35, "Se": 38}, "structure": {"method": "A learned potential's quench, last relaxed in r²SCAN+rVV10 by our DFT code.", "cubic_cell_side_angstrom": 14.107, "positions_angstrom": {"As": [[3.04, 7.86, 1.9], [7.43, 14.05, 8.09], [12.51, 3.83, 4.68], [5.87, 13.85, 10.02], [3.64, 13.9, 8.84], [11.55, 2.21, 11.13], [4.58, 13.94, 4.88], [1.17, 0.64, 3.59], [2.45, 6.7, 11.19], [9.09, 3.58, 8.41], [11.7, 8.27, 7.2], [6.08, 10.04, 3.65], [2.56, 6.18, 7.79], [9.56, 1.58, 9.88], [4.71, 4.2, 13.12], [12.56, 5.23, 2.63], [0.88, 5.03, 2.35], [4.13, 2.2, 2.89], [4.74, 10.73, 10.45], [6.53, 9.1, 10.02], [3.83, 3.0, 11.14], [5.49, 8.83, 14.01], [1.15, 6.77, 0.65], [2.31, 1.17, 1.48], [4.15, 2.08, 7.95], [6.91, 10.16, 1.39], [2.83, 1.72, 5.03], [5.82, 2.28, 9.87], [4.01, 4.62, 2.34], [8.47, 10.64, 9.52]], "Ge": [[6.91, 12.44, 0.48], [2.44, 5.35, 13.21], [6.78, 12.44, 4.26], [9.55, 2.29, 6.28], [7.43, 11.68, 7.55], [11.22, 7.65, 10.99], [0.53, 6.91, 5.58], [7.94, 1.85, 11.86], [3.34, 5.29, 4.56], [12.59, 2.9, 9.03], [12.44, 14.02, 10.96], [4.4, 10.74, 12.85], [1.56, 12.23, 3.86], [8.22, 9.45, 4.71], [2.72, 9.16, 10.2], [2.15, 10.17, 1.54], [10.86, 0.07, 6.54], [9.47, 8.5, 13.24], [3.86, 12.55, 6.74], [9.45, 8.75, 8.23], [5.88, 1.05, 6.55], [6.44, 5.68, 11.99], [3.74, 5.16, 9.8], [9.36, 9.74, 1.29], [7.14, 8.13, 12.28], [12.89, 1.65, 3.53], [0.74, 6.24, 9.42], [7.25, 4.83, 5.21], [13.02, 7.98, 9.3], [13.12, 11.72, 8.38], [0.73, 3.0, 0.99], [6.49, 4.79, 2.74], [10.22, 13.1, 13.75], [0.65, 13.74, 8.07], [8.98, 4.52, 0.66]], "Se": [[10.77, 9.85, 11.77], [12.45, 10.39, 6.46], [5.37, 10.69, 6.86], [8.99, 11.57, 5.65], [11.65, 13.89, 4.17], [7.5, 13.73, 2.34], [3.51, 11.88, 2.55], [9.96, 8.64, 3.3], [10.16, 3.58, 4.3], [9.24, 6.95, 9.79], [11.17, 12.69, 9.44], [12.71, 1.91, 1.17], [10.53, 11.77, 1.65], [1.23, 4.46, 5.42], [7.29, 2.92, 1.54], [2.03, 10.46, 13.28], [12.98, 7.27, 3.82], [0.1, 10.8, 2.64], [3.48, 8.36, 8.01], [7.38, 2.16, 5.06], [9.68, 1.3, 13.74], [2.72, 7.71, 4.33], [6.03, 5.75, 9.63], [1.87, 11.34, 6.06], [8.46, 4.34, 12.17], [0.64, 0.01, 10.49], [0.63, 3.83, 9.37], [11.26, 4.63, 8.17], [4.83, 12.97, 13.65], [7.89, 7.96, 6.54], [5.03, 5.1, 6.2], [8.33, 12.09, 12.67], [13.01, 1.38, 7.18], [12.44, 12.83, 13.01], [0.87, 3.57, 12.81], [7.46, 6.45, 1.29], [14.02, 10.06, 9.93], [11.01, 6.64, 13.16]]}}, "density": {"method": "The volume that VASP's r²SCAN+rVV10 gave after the learned potential's quench.", "known_error": "It was about 4% under the measured density in 32 chalcogenide glasses and films.", "g_per_cm3": 4.61}, "thermal_conductivity": {"method": "Calculated by the harmonic theory of Allen and Feldman, in r²SCAN+rVV10 without spin, by our plane-wave PAW DFT code. That relaxed the cell's atoms again at its volume, to 0.003 eV/Å, and found its force constants by perturbation theory, at 300 eV and Γ. They were interpolated to 4×4×4 wavevectors, with the long-ranged forces of the Born charges. A mode's diffusivity sums its couplings to the others by the heat flux, and we gave that sum's delta function a Gaussian's standard deviation of 0.45 meV, which is four spacings of the lower half of the modes. The modes have Bose–Einstein statistics, and the structure is frozen at every temperature. Anharmonicity, the long free paths of sound waves, any electrons' heat and a film's interfaces are left out.", "known_error": "It usually reads low, and it failed its check on changes. For about 35 chalcogenide glasses and films at room temperature, it gave a median of about 0.75 of the measured value, and 0.6 to 1.15 for eight in ten. Most bulk selenides read about 0.7, as did Ge₂Sb₂Te₅, the best-measured film, while one laboratory's films and two Te-rich glasses mostly read high. It followed the changes among bulk Ge–Ga–Se glasses, but among like tellurides it did worse than assuming none. Other temperatures are unchecked, and many such glasses soften or crystallise below 600 K.", "at_300_k_w_per_m_k": 0.168, "along_x_y_and_z_at_300_k_w_per_m_k": [0.162, 0.16, 0.183], "by_temperature_w_per_m_k": {"100 K": 0.148, "150 K": 0.159, "200 K": 0.164, "250 K": 0.167, "300 K": 0.168, "400 K": 0.17, "500 K": 0.171, "600 K": 0.171}}, "dielectric_response": {"method": "Perturbation theory in r²SCAN+rVV10 by our DFT code, on one shifted k-point, with the ions' part from the harmonic modes at Γ. One soft mode can dominate that part in a cell.", "known_error": "These weren't checked against measurements, and defect levels in a quenched cell's gap can inflate them. In 99 chalcogenide cells the electronic constant was a median 6% above that of a method in VASP, and the static one 9%. In this cell, the program warned that the k-points may be too few for this response.", "electronic_dielectric_constant": 10.5, "static_dielectric_constant": 14.0, "mean_born_charges_e": {"As": -0.06, "Ge": 1.85, "Se": -1.66}}, "run_times": ["r²SCAN+rVV10 relaxation, perturbation theory with a field and Allen–Feldman sums in our DFT code (103 atoms): 1,053 s on 16 vCPUs (AMD EPYC)."]}